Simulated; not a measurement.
{"formula": "Co2NiGe2", "space_group": "Pmma", "property": "orbital make-up of the electronic states", "method": {"name": "r²SCAN, with Löwdin's projections of the states", "program": "our DFT code", "known_error": "In our tests on 61 crystals, our DFT code and VASP agreed within 0.05 eV on a centre and 1 point on a share nine times in ten, but another choice of orbitals often changes a share by 10 to 60% of itself, and typically moves a centre by 0.1 eV, or by 0.3 for an early metal's d and 0.7 for a metal's p."}, "notes": ["Our DFT code projects the states on free atoms' orbitals, made orthogonal by Löwdin's method, and our own script averages over energy, so counts and shares are approximate.", "A shell's centre is the mean energy of the middle 80% of its filled states, over all its element's atoms, and its marks are the means around their 10% and 90% points. Its count includes its share of the bonds, so a formally empty shell has one too.", "Energies are from the Fermi level, and states are counted down to −12 eV, or −17 for Ge 4s and Ge 4p. A shell may have gaps between its marks, so its centre is a mean and needn't be a level. Weight in a distant band can pull a mark far out, and the centre too.", "Densities of states are of both spins, and are converged to about 5%, except beside narrow peaks and in dips. Those at the Fermi level are averaged over about 0.1 eV, so beside a steep edge they take in its tail.", "The rest of the states lies in shells that aren't named, such as most elements' outer s, or in no orbital, as between the atoms. Most metals' empty p shells aren't projected on, so their neighbours' counts and shares take in part of that weight.", "The remaining notes are on the crystal's structure and ground state.", "r²SCAN puts the magnetic metals Cr, Fe and Co too low in energy beside many of their compounds, so one that has been made can seem unstable, most of all where that element is among its competing phases.", "r²SCAN can give a metal moments that are too large, or that the real one lacks, and can choose the wrong order."], "structure": {"cell": {"a": 4.927, "b": 3.773, "c": 6.598}, "sites": [["Co", "2a", 0, 0, 0], ["Co", "2e", 0.25, 0, 0.3374], ["Ni", "2d", 0, 0.5, 0.5], ["Ge", "2e", 0.25, 0, 0.6902], ["Ge", "2f", 0.25, 0.5, 0.1299]], "relaxed_in": "r²SCAN", "starting_structure": "a calculated one, made by putting other elements into a structure from the Materials Project or the Crystallography Open Database and relaxing it with the learned potential PET-OMat"}, "values": {"filled_shells": {"Co 3d": {"electrons_per_atom": 8.0, "centre_eV": -1.95, "lower_mark_eV": -4.3, "upper_mark_eV": -0.5}, "Ni 3d": {"electrons_per_atom": 8.9, "centre_eV": -1.89, "lower_mark_eV": -3.8, "upper_mark_eV": -0.7}, "Ge 4s": {"electrons_per_atom": 1.5, "centre_eV": -9.42, "lower_mark_eV": -11.5, "upper_mark_eV": -4.8}, "Ge 4p": {"electrons_per_atom": 2.9, "centre_eV": -4.22, "lower_mark_eV": -7.6, "upper_mark_eV": -1.7}}, "states_at_the_fermi_level_per_eV_per_atom": 0.46, "mean_states_per_eV_per_atom_in_ranges_from_the_fermi_level": {"−1.5 to 0 eV": 1.53, "−0.3 to 0 eV": 0.61, "0 to 0.3 eV": 0.44, "0 to 1.5 eV": 0.47}, "shares_at_the_fermi_level_percent": {"Co 3d": 60, "Ni 3d": 20, "Ge 4p": 15, "Ge 4s": 2, "the rest": 4}, "states_at_the_fermi_level_per_eV_per_atom_of_its_element": {"Co 3d": 0.69, "Ni 3d": 0.45, "Ge 4s": 0.021, "Ge 4p": 0.17}}, "ground_state": {"method": "r²SCAN", "program": "our DFT code", "energy_above_hull_meV_per_atom": 29, "magnetic_order": "ferromagnetic"}, "notes_on_the_results": {"notes": ["Within 1.5 eV of the Fermi level the density of states, per eV and atom and averaged over about 0.1 eV, is highest (2.58) at −0.95 eV. It stays above half of that from −1.68 to −0.48 eV, which reaches beyond those 1.5 eV. Within 1.5 eV of the Fermi level it is lowest (0.38) at the upper end of that range."]}, "run_times": {"this_property": ["Our DFT code, r²SCAN single point with density of states, 2 runs (10 atoms, 2,210-point k-mesh for the density of states, spin-polarised): 69 s (420 k-points) and 2.1 min (1,232 k-points) on 16 vCPUs (AMD EPYC)."]}}